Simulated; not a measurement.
{"formula": "SrWN3", "space_group": "C2/m", "property": "elastic stiffness", "method": {"name": "r²SCAN, from the stresses under strains of about 1% with the atoms relaxed, at 0 K", "program": "dft", "known_error": "In our tests of r²SCAN on semiconductors and insulators without moments, the bulk modulus was typically 6% from the measured one (167 crystals), and the shear modulus 4%, mostly too high (57)."}, "notes": ["The constants are the independent ones, in Voigt's notation, with x along a and y in the plane of a and b.", "The first three moduli are a polycrystal's, as Hill's means of Reuss's and Voigt's bounds, and they give the sound speeds and the Debye temperature. The hydrostatic bulk modulus is a single crystal's, in the limit of zero pressure. The minimum conductivity is Cahill's estimate of what vibrations alone would carry in the same solid fully disordered, at high temperature, and isn't the crystal's.", "An elastically stable crystal can still have unstable vibrations.", "The values leave out spin–orbit coupling.", "The remaining notes are on the crystal's structure and ground state.", "The gap in r²SCAN is typically 20 to 30% too narrow, by our tests."], "values": {"bulk_modulus_GPa": 103, "shear_modulus_GPa": 51.1, "young_modulus_GPa": 131, "poisson_ratio": 0.29, "elastically_stable": true, "elastic_constants_GPa": {"C11": 108, "C12": 80.2, "C13": 63.0, "C22": 229, "C23": 100, "C33": 179, "C44": 73.3, "C55": 53.4, "C66": 58.8, "C15": -0.8, "C25": 17.5, "C35": 1.9, "C46": 27.3}, "density_g_per_cm3": 6.86, "hydrostatic_bulk_modulus_GPa": 94.7, "bulk_modulus_bounds_GPa": [94.7, 111], "shear_modulus_bounds_GPa": [46.9, 55.3], "universal_anisotropy_index": 1.1, "bulk_over_shear_modulus": 2.02, "young_moduli_along_x_y_z_GPa": [73.3, 144, 125], "linear_compressibilities_along_x_y_z_per_TPa": [7.2, 0.69, 2.66], "longitudinal_sound_speed_km_per_s": 5.0, "transverse_sound_speed_km_per_s": 2.73, "mean_sound_speed_km_per_s": 3.04, "debye_temperature_K": 366, "minimum_lattice_thermal_conductivity_W_per_m_K": 0.95}, "structure": {"cell": {"a": 12.266, "b": 3.813, "c": 6.681, "beta": 103.6}, "sites": [["Sr", "4i", 0.1171, 0, 0.3356], ["W", "4i", 0.348, 0, 0.1301], ["N", "4i", 0.1796, 0, 0.9758], ["N", "4i", 0.3458, 0, 0.3947], ["N", "4i", 0.5022, 0, 0.1067]], "relaxed_in": "r²SCAN", "starting_structure": "a calculated one from the Alexandria database"}, "ground_state": {"method": "r²SCAN", "program": "dft", "energy_above_hull_meV_per_atom": 71, "magnetic_order": "none"}, "notes_on_the_results": {"notes": ["The remaining notes are on the crystal's structure and ground state.", "Another structure of this formula, one from the Materials Project in space group P1, lies 20 meV per atom below the crystal."]}, "run_times": {"this_property": ["r²SCAN relaxation in a fixed cell for the elastic constants, 9 runs (10 atoms, 128 k-points): from 4 s (2 steps) to 21 s (6 steps) on 16 vCPUs, summing to 99 s."]}}